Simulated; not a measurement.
{"formula": "Bi5TiNbWO15", "space_group": "C2", "property": "spin–orbit splittings at the band edges", "method": {"name": "r²SCAN with spin–orbit coupling", "program": "dft", "known_error": "In our tests on 11 semiconductors with no atom heavier than tellurium, r²SCAN's split-off energies were typically 5% under the measured ones (in Carrier and Wei, arXiv:cond-mat/0403409), while its gaps are usually too narrow, and its spin splittings have had only one test against measurement (Sakano et al., arXiv:1205.3005)."}, "notes": ["The bands, and so the gap, were made self-consistent with spin–orbit coupling, with no atom moved.", "Coordinates of k are in the reciprocal axes of the conventional cell."], "structure": {"cell": {"a": 42.217, "b": 5.489, "c": 5.439, "beta": 97.1}, "sites": [["Bi", "4c", 0.0687, -0.0071, 0.0415], ["Bi", "4c", 0.069, 0.4978, 0.5889], ["Bi", "4c", 0.1298, 0, 0.5972], ["Bi", "4c", 0.1301, 0.4921, 0.1468], ["Bi", "4c", 0.2494, 0.0168, 0.7576], ["Ti", "4c", 0.1978, 0.0668, 0.2006], ["Nb", "4c", 0.1977, 0.5691, 0.7014], ["W", "2a", 0, 0.5301, 0], ["W", "2b", 0, 0.0302, 0.5], ["O", "4c", 0.0082, 0.3209, 0.2532], ["O", "4c", 0.0082, 0.8207, 0.2624], ["O", "4c", 0.0425, 0.0999, 0.6197], ["O", "4c", 0.0425, 0.6005, 0.9619], ["O", "4c", 0.0997, 0.2759, 0.3596], ["O", "4c", 0.0992, 0.2791, 0.8588], ["O", "4c", 0.0997, 0.7755, 0.3309], ["O", "4c", 0.0989, 0.7787, 0.8299], ["O", "4c", 0.1545, 0.581, 0.5919], ["O", "4c", 0.1559, 0.0895, 0.2223], ["O", "4c", 0.1987, 0.3862, -0.001], ["O", "4c", 0.199, 0.8887, 0.9035], ["O", "4c", 0.2109, 0.3148, 0.492], ["O", "4c", 0.2106, 0.8168, 0.4338], ["O", "4c", 0.25, 0.6158, 0.8253]], "relaxed_in": "r²SCAN", "starting_structure": "a calculated one from the Materials Project"}, "values": {"r²SCAN_gap_without_the_coupling_eV": 2.26, "r²SCAN_gap_with_the_coupling_eV": 2.16, "valence_top_at": "near k = (0.33, 0, 0.25)", "conduction_bottom_at": "near k = (0.83, 0, 0.12)", "valence_spin_splitting_meV": 4, "conduction_spin_splitting_meV": 170, "conduction_spin_splitting_coefficient_α_eV_Å": 0.66}, "ground_state": {"method": "r²SCAN", "program": "dft", "energy_above_hull_meV_per_atom": 1, "magnetic_order": "none"}, "notes_on_the_results": {"notes": ["Without the coupling, neither edge is a threefold level that lies clear of the other bands, so no split-off energy is given.", "Spins at the valence edge: the band's two branches lie 4.0 meV apart. The edge is a valley away from the k-points at which time reversal makes them meet, so it has no linear coefficient.", "Spins at the conduction edge: the band's two branches lie 169 meV apart. The edge lies 0.145 Å⁻¹ from the zone-boundary point k = (1, 0, 0), where time reversal makes them meet, and 62 meV lower than the band there. Near that point they part by 2αk, with a linear coefficient α of 0.66 eV Å along [0 0 1] and next to nothing across it. The spins keep mostly to one axis, along [1 0 1]. Their component along it makes up 100% of their squared length, with each direction of k weighted by its splitting squared. Rashba's pattern makes up 50% of the spins' squared length, with the same weights.", "The remaining notes are on the crystal's structure and ground state.", "Without spin–orbit coupling, a wide gap in r²SCAN of an oxide of Bi is typically within about 10% of the measured edge of absorption."]}, "run_times": {"this_property": ["r²SCAN+SOC single point with band energies (46 atoms, 25 k-points, with a search for the band edges over many further k-points): 4.5 min on 16 vCPUs (AMD EPYC)."]}}